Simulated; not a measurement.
{"formula": "Sc3ZrIn4", "space_group": "Pmma", "property": "Bader charges", "method": {"name": "r²SCAN, with Bader's analysis of the density", "program": "our DFT code", "known_error": "In our tests on over 100 crystals, our DFT code's and VASP's mean charges of an element differed by 0.01 e in the median, and by about 0.3 e at most, in perchlorates, where our DFT code's match a calculation with all the electrons."}, "notes": ["Sites are numbered by element in the order of the structure's list, and are given only where an element's atoms differ by 0.05 e or more.", "A Bader charge is not an oxidation state: in a salt it's usually smaller, and in an alloy it also counts how the atoms share the space.", "Our own script averages the atoms' charges, and gives any maximum of the density on a bond between two like atoms of a non-metal or metalloid to those atoms.", "Electrons between the atoms, as in an electride, count as an atom's unless the density has a maximum there.", "The remaining notes are on the crystal's structure and ground state.", "r²SCAN can give a metal moments that are too large, or that the real one lacks, and can choose the wrong order."], "caution": "The crystal's structure or ground state is in some doubt; see the notes after the results.", "structure": {"cell": {"a": 10.276, "b": 6.425, "c": 5.392}, "sites": [["Sc", "2a", 0, 0, 0], ["Sc", "2e", 0.25, 0, 0.3467], ["Sc", "2f", 0.25, 0.5, 0.3503], ["Zr", "2b", 0, 0.5, 0], ["In", "4h", 0, 0.2491, 0.5], ["In", "4k", 0.25, 0.2488, 0.8521]], "relaxed_in": "r²SCAN", "starting_structure": "a calculated one from the Alexandria database"}, "values": {"mean_charges_e": {"Sc": 1.25, "Zr": 0.78, "In": -1.13}, "charges_of_unlike_sites_e": {"Sc1": 1.22, "Sc2": 1.24, "Sc3": 1.28, "In1": -1.1, "In2": -1.16}, "mean_basin_volumes_Å3": {"Sc": 13.7, "Zr": 20.1, "In": 29.2}}, "ground_state": {"method": "r²SCAN", "program": "our DFT code", "energy_above_hull_meV_per_atom": 37, "magnetic_order": "antiferromagnetic", "kind_of_order_is_decided_in_this_method": false}, "notes_on_the_results": {"notes": ["The remaining notes are on the crystal's structure and ground state.", "The magnetic order is undecided, since the lowest states are too close to rank with confidence."]}, "run_times": {"this_property": ["Our DFT code, r²SCAN single point with Bader charges, 2 runs (32 atoms, 128 k-points, spin-polarised): 2.0 to 3.2 min each on 16 vCPUs (AMD EPYC)."]}}